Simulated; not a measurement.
{"formula": "BaCa3Ge2", "space_group": "Pmc2_1", "property": "relaxed structure and formation energy", "method": {"name": "r²SCAN", "program": "dft", "known_error": "On alloys and other crystals with few anions or none in our tests, it missed measured formation enthalpies by 0.05 eV per atom and volumes by 1.5% on average. Its competing phases and elements may have used one too. Put on one zero, their energies agreed within 0.13 meV per atom in nine of ten, but about one magnetic run in fifty ended in another state."}, "notes": ["A learned potential took the relaxation's first steps, and DFT finished it. No distortion of lower symmetry was looked for, except any that an order of spins or orbitals brings, so the crystal may be unstable against one.", "The hull is built from a list of measured and predicted phases of these elements, in the same method. Most of those were relaxed by a learned potential and then loosely by DFT, which in a few left the potential's cell as it was.", "A label such as Ca1 counts that element's sites, in the structure's order.", "The formation energy is relative to bcc Ba, fcc Ca and diamond Ge.", "Our list of phases has no other structure of this formula, so none was compared."], "caution": "Some of these results are doubtful; see the notes after them.", "values": {"formation_energy_eV_per_atom": -0.7, "energy_above_hull_meV_per_atom": 22, "cohesive_energy_eV_per_atom": 3.37, "band_gap_eV": 0.52, "gap_is_direct": true, "least_direct_gap_eV": 0.52, "density_g_per_cm3": 3.62, "volume_Å3_per_atom": 30.81, "magnetic_order": "none", "dimensions_of_bonding": 3, "is_polar": true, "nearest_neighbours_Å": {"Ca–Ge": 2.97, "Ba–Ge": 3.33}, "neighbours": {"Ba": "5 Ge (1 at 3.33, 2 at 3.49 and 2 at 3.69 Å) and 8 Ca at 3.67 to 4.10 Å", "Ca1": "4 Ge (1 at 2.97, 1 at 3.04 and 2 at 3.06 Å), 6 Ca (2 at 3.60 and 4 at 3.71 Å) and 2 Ba at 3.85 and 3.86 Å", "Ca2": "4 Ge (2 at 3.03, 1 at 3.12 and 1 at 3.22 Å), 4 Ca (1 at 3.63, 2 at 3.71 and 1 at 3.90 Å) and 4 Ba (2 at 3.67 and 2 at 3.83 Å)", "Ca3": "5 Ge (1 at 3.14, 2 at 3.49 and 2 at 3.61 Å), 6 Ca at 3.60 to 3.90 Å and 2 Ba at 4.10 Å", "Ge1": "8 Ca (4 at 2.97 to 3.04 and 4 at 3.49 to 3.61 Å) and 1 Ba at 3.33 Å", "Ge2": "5 Ca at 3.06 to 3.22 Å and 4 Ba (2 at 3.49 and 2 at 3.69 Å)"}, "lowest_mixture_of_other_formulas": [{"formula": "Ca2Ge", "space_group": "Pnma", "share_of_atoms": 0.5, "formation_energy_eV_per_atom": -0.723, "structure_is_from": "the Materials Project"}, {"formula": "BaCaGe", "space_group": "P4/nmm", "share_of_atoms": 0.5, "formation_energy_eV_per_atom": -0.72, "structure_is_by_analogy": true}], "energy_above_that_mixture_meV_per_atom": 22}, "structure": {"cell": {"a": 4.972, "b": 9.083, "c": 8.188}, "sites": [["Ba", "2a", 0, 0.075, 0], ["Ca", "2a", 0, 0.3339, 0.3731], ["Ca", "2b", 0.5, 0.1827, 0.6647], ["Ca", "2b", 0.5, 0.4306, 0.0539], ["Ge", "2a", 0, 0.3604, 0.7438], ["Ge", "2b", 0.5, 0.1547, 0.2852]], "relaxed_in": "r²SCAN", "before_relaxation": {"source": "a calculated one from the Alexandria database", "space_group": "Pmc2_1", "cell": {"a": 4.976, "b": 9.191, "c": 8.209}, "sites": [["Ba", "2a", 0, 0.075, 0], ["Ca", "2a", 0, 0.3331, 0.3744], ["Ca", "2b", 0.5, 0.1854, 0.6657], ["Ca", "2b", 0.5, 0.4291, 0.053], ["Ge", "2a", 0, 0.3624, 0.7473], ["Ge", "2b", 0.5, 0.1531, 0.2848]]}}, "notes_on_the_results": {"notes": ["With a gap as narrow as this crystal's, r²SCAN can put the wrong valley lowest, as it does in Ge.", "The relaxed crystal is itself among the listed phases, one from Alexandria.", "No moments survive from a start with parallel spins.", "The band gap is direct, at Γ.", "At its size, the gap in r²SCAN is typically 20 to 40% too narrow, by our tests, and can be under half the real one."]}, "run_times": {"relaxation_and_ground_state": ["The learned potential PET-MAD, first guess at the structure, which DFT may not use (12 atoms): 12 s on 4 vCPUs (AMD EPYC).", "r²SCAN single point, 2 runs (12 atoms): 25 s (108 k-points) and 28 s (45 k-points, spin-polarised) on 4 vCPUs (AMD EPYC).", "r²SCAN relaxation (12 atoms, 54 k-points, 5 steps): 18 s on 16 vCPUs (AMD EPYC).", "r²SCAN single point with band energies (12 atoms, 60 k-points, bands at 87 k-points): 23 s on 16 vCPUs (AMD EPYC).", "r²SCAN single point with band energies (12 atoms, 60 k-points, bands at 4 k-points): 18 s on 4 vCPUs (AMD EPYC).", "Together these used 16 vCPU-minutes."]}}